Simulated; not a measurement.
{"formula": "Ca2Zn3Ga4Ge", "space_group": "P-4m2", "property": "orbital make-up of the electronic states", "method": {"name": "r²SCAN, with Löwdin's projections of the states", "program": "our DFT code", "known_error": "In our tests on 61 crystals, our DFT code and VASP agreed within 0.05 eV on a centre and 1 point on a share nine times in ten, but another choice of orbitals often changes a share by 10 to 60% of itself, and typically moves a centre by 0.1 eV, or by 0.3 for an early metal's d and 0.7 for a metal's p."}, "notes": ["Our DFT code projects the states on free atoms' orbitals, made orthogonal by Löwdin's method, and our own script averages over energy, so counts and shares are approximate.", "A shell's centre is the mean energy of the middle 80% of its filled states, over all its element's atoms, and its marks are the means around their 10% and 90% points. Its count includes its share of the bonds, so a formally empty shell has one too.", "In our tests against measurement (in arXiv:1505.05245 and arXiv:2007.11150), r²SCAN put the d states of Zn and Cd 1.6 to 3.2 eV too high.", "Energies are from the Fermi level, and states are counted down to −17 eV. A shell may have gaps between its marks, so its centre is a mean and needn't be a level. Weight in a distant band can pull a mark far out, and the centre too.", "Densities of states are of both spins, and are converged to about 5%, except beside narrow peaks and in dips. Those at the Fermi level are averaged over about 0.1 eV, so beside a steep edge they take in its tail.", "The rest of the states lies in shells that aren't named, such as most elements' outer s, or in no orbital, as between the atoms. Most metals' empty p shells aren't projected on, so their neighbours' counts and shares take in part of that weight.", "The empty d shell of Ca is projected on for the shares, and not for the counts.", "The d shell of Ca is wide enough to take in part of the neighbours' states, so its weight at the Fermi level can be too high."], "values": {"filled_shells": {"Zn 3d": {"electrons_per_atom": 9.9, "centre_eV": -7.76, "lower_mark_eV": -8.1, "upper_mark_eV": -7.4}, "Ga 4s": {"electrons_per_atom": 1.4, "centre_eV": -6.53, "lower_mark_eV": -10.0, "upper_mark_eV": -2.3}, "Ga 4p": {"electrons_per_atom": 2.9, "centre_eV": -3.11, "lower_mark_eV": -7.9, "upper_mark_eV": -0.7}, "Ge 4s": {"electrons_per_atom": 1.4, "centre_eV": -8.88, "lower_mark_eV": -11.4, "upper_mark_eV": -3.2}, "Ge 4p": {"electrons_per_atom": 3.0, "centre_eV": -3.99, "lower_mark_eV": -8.1, "upper_mark_eV": -1.2}}, "states_at_the_fermi_level_per_eV_per_atom": 0.22, "mean_states_per_eV_per_atom_in_ranges_from_the_fermi_level": {"−1.5 to 0 eV": 0.33, "−0.3 to 0 eV": 0.26, "0 to 0.3 eV": 0.22, "0 to 1.5 eV": 0.29}, "shares_at_the_fermi_level_percent": {"Ga 4p": 46, "Ca 3d": 21, "Ge 4p": 8, "Ga 4s": 5, "Ge 4s": 3, "Zn 3d": 1, "the rest": 16}, "states_at_the_fermi_level_per_eV_per_atom_of_its_element": {"Ca 3d": 0.22, "Zn 3d": 0.009, "Ga 4s": 0.028, "Ga 4p": 0.25, "Ge 4s": 0.061, "Ge 4p": 0.16}}, "structure": {"cell": {"a": 4.161, "c": 10.999}, "sites": [["Ca", "2g", 0, 0.5, 0.257], ["Zn", "1a", 0, 0, 0], ["Zn", "2g", 0, 0.5, 0.6358], ["Ga", "1c", 0.5, 0.5, 0.5], ["Ga", "1d", 0, 0, 0.5], ["Ga", "2g", 0, 0.5, 0.8579], ["Ge", "1b", 0.5, 0.5, 0]], "relaxed_in": "r²SCAN", "starting_structure": "a calculated one from the Alexandria database"}, "ground_state": {"method": "r²SCAN", "program": "our DFT code", "energy_above_hull_meV_per_atom": 52, "magnetic_order": "none"}, "notes_on_the_results": {"notes": ["Within 1.5 eV of the Fermi level the density of states, per eV and atom and averaged over about 0.1 eV, is highest (0.52) at +1.20 eV. Within 1.5 eV of the Fermi level it is lowest (0.18) at +0.50 eV."]}, "run_times": {"this_property": ["Our DFT code, r²SCAN single point with density of states, 2 runs (10 atoms, 324 k-points, 1,536-point k-mesh for the density of states): 32 to 35 s each on 16 vCPUs (AMD EPYC).", "Of these, the runs added for the analysis of the shells (methods run: r²SCAN) used 9.3 vCPU-minutes.", "Of these, the runs added for the analysis of the Fermi level (methods run: r²SCAN) used 8.5 vCPU-minutes.", "A calculation may also rest on runs that weren't added for it."]}}